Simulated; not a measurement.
{"formula": "LiMgRhO4", "space_group": "Imma", "property": "magnetic ground state among collinear orders", "method": {"name": "r²SCAN", "program": "dft", "known_error": "On insulators without a U in our tests, it told rightly whether a magnet has a net moment or is an antiferromagnet in 124 of 135, missed measured ordered moments by 0.4 μB on average, and gave an order to 9 of 22 that really have none. Its competing phases and elements may have used any of our builds. Put on one zero, their energies agreed within 0.13 meV per atom in nine of ten, but about one magnetic run in fifty ended in another state."}, "notes": ["The moments are spins alone, and a site's is that within a sphere whose radius is about 0.4 of its atom's shortest bond. That holds only a third to three quarters of a 4d or 5d ion's spin.", "A label such as O1 counts that element's sites, in the structure's order."], "caution": "Some of these results are doubtful; see the notes after them.", "values": {"magnetic_order": "antiferromagnetic", "kind_of_order_is_decided_in_this_method": true, "net_moment_μB_per_formula_unit": 0.0, "site_moments_μB": {"Rh": [0.91, -0.91], "O1": [0.27, -0.27], "O2": [0.05, -0.05]}, "list_of_orders": [{"order": "the ground state's order (spins opposed in none of the Rh–Rh pairs at 3.02 Å, all at 5.12 Å and none at 6.01 Å)", "energy_meV_per_magnetic_atom": -21}, {"order": "spins opposed in none of the Rh–Rh pairs at 3.02 Å, half at 5.12 Å and all at 6.01 Å", "energy_meV_per_magnetic_atom": -11.2}, {"order": "parallel spins", "energy_meV_per_magnetic_atom": 0}, {"order": "spins opposed in half of the Rh–Rh pairs at 3.02 Å, half at 5.12 Å and all at 6.01 Å", "energy_meV_per_magnetic_atom": 2.3}, {"order": "spins opposed in all of the Rh–Rh pairs at 3.02 Å, all at 5.12 Å and none at 6.01 Å", "energy_meV_per_magnetic_atom": 22}]}, "structure": {"cell": {"a": 6.009, "b": 6.039, "c": 8.3}, "sites": [["Li", "4e", 0, 0.25, 0.6361], ["Mg", "4c", 0.25, 0.25, 0.25], ["Rh", "4a", 0, 0, 0], ["O", "8h", 0, 0.0183, 0.2275], ["O", "8i", 0.2195, 0.25, 0.0014]], "relaxed_in": "r²SCAN", "starting_structure": "a calculated one from the Alexandria database"}, "ground_state": {"method": "r²SCAN", "program": "dft", "energy_above_hull_meV_per_atom": 47}, "notes_on_the_results": {"notes": ["By their coarse meshes of k-points, the list's energies can be several meV off.", "Spins are parallel out to 3.02 Å, and opposed in all of the Rh–Rh pairs at 5.12 Å and in all at 5.95 Å. The spins form alternating (001) layers, 4.1 Å apart.", "This is the lowest state found from nine collinear starts. The list's distances and energies, per Rh, are from rougher runs with fewer k-points, on the structure relaxed from parallel spins. With the full k-points, and relaxed only where that promised a gain, this state lies 21 meV per Rh below parallel spins. Relaxing this order promised next to no gain, so its structure is the one to which the parallel start relaxed. The list leaves out further states, from +2.9 up.", "Without a U, the gap in r²SCAN of a compound with moments on an open d shell can be several times too narrow.", "The ground state leaves out spin–orbit coupling, which is strong on Rh, and can change or remove the moments, and with them the order and any gap."]}}